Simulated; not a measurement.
{"formula": "Mg2Ge", "space_group": "P-62m", "property": "orbital make-up of the electronic states", "method": {"name": "r²SCAN, with Löwdin's projections of the states", "program": "our DFT code", "known_error": "In our tests on 61 crystals, our DFT code and VASP agreed within 0.05 eV on a centre and 1 point on a share nine times in ten, but another choice of orbitals often changes a share by 10 to 60% of itself, and typically moves a centre by 0.1 eV, or by 0.3 for an early metal's d and 0.7 for a metal's p."}, "notes": ["Our DFT code projects the states on free atoms' orbitals, made orthogonal by Löwdin's method, and our own script averages over energy, so counts and shares are approximate.", "A shell's centre is the mean energy of the middle 80% of its filled states, over all its element's atoms, and its marks are the means around their 10% and 90% points. Its count includes its share of the bonds, so a formally empty shell has one too.", "Energies are from the Fermi level, and states are counted down to −17 eV. A shell may have gaps between its marks, so its centre is a mean and needn't be a level. Weight in a distant band can pull a mark far out, and the centre too.", "Densities of states are of both spins, and are converged to about 5%, except beside narrow peaks and in dips. Those at the Fermi level are averaged over about 0.1 eV, so beside a steep edge they take in its tail."], "caution": "Some of these results are doubtful; see the notes after them.", "values": {"filled_shells": {"Ge 4s": {"electrons_per_atom": 1.7, "centre_eV": -8.66, "lower_mark_eV": -9.9, "upper_mark_eV": -4.4}, "Ge 4p": {"electrons_per_atom": 4.5, "centre_eV": -2.62, "lower_mark_eV": -4.9, "upper_mark_eV": -0.8}}, "states_at_the_fermi_level_per_eV_per_atom": 0.15, "mean_states_per_eV_per_atom_in_ranges_from_the_fermi_level": {"−1.5 to 0 eV": 0.35, "−0.3 to 0 eV": 0.16, "0 to 0.3 eV": 0.18, "0 to 1.5 eV": 0.24}, "shares_at_the_fermi_level_percent": {"Ge 4p": 51, "Ge 4s": 1, "the rest": 47}, "states_at_the_fermi_level_per_eV_per_atom_of_its_element": {"Ge 4s": 0.007, "Ge 4p": 0.23}}, "structure": {"cell": {"a": 7.073, "c": 4.128}, "sites": [["Mg", "3f", 0.4064, 0, 0], ["Mg", "3g", 0.7437, 0, 0.5], ["Ge", "1a", 0, 0, 0], ["Ge", "2d", "1/3", "2/3", 0.5]], "relaxed_in": "r²SCAN", "starting_structure": "a calculated one from the Alexandria database"}, "ground_state": {"method": "r²SCAN", "program": "our DFT code", "energy_above_hull_meV_per_atom": 101, "magnetic_order": "none"}, "notes_on_the_results": {"notes": ["Within 1.5 eV of the Fermi level the density of states, per eV and atom and averaged over about 0.1 eV, is highest (0.57) at −1.40 eV. Within 1.5 eV of the Fermi level it is lowest (0.14) at +0.60 eV.", "The rest of the states lies in shells that aren't named, such as most elements' outer s, or in no orbital, as between the atoms. At the Fermi level it is so large that the named shells are a poor description. Most metals' empty p shells aren't projected on, so their neighbours' counts and shares take in part of that weight.", "The remaining notes are on the crystal's structure and ground state.", "The crystal lies 101 meV per atom above another structure of this formula, a measured one (COD 9009014) in space group Fm-3m."]}, "run_times": {"this_property": ["Our DFT code, r²SCAN single point with density of states (9 atoms, 324 k-points, 1,936-point k-mesh for the density of states): 26 s on 16 vCPUs (AMD EPYC)."]}}